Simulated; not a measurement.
{"formula": "BaTe", "space_group": "Fm-3m", "property": "the gap in a hybrid made for molecules, with unscreened exchange at long range", "method": {"name": "a long-range corrected hybrid, starting from the crystal as relaxed in r²SCAN+rVV10", "program": "dft", "settings": {"hybrid": "CAM-B3LYP"}, "run_in": "CAM-B3LYP", "as_run": ["The DFT code calculated the crystal as relaxed in r²SCAN+rVV10, with no atom moved, in CAM-B3LYP, which has 19% exact exchange at short range and 65% at long range, with parameters fitted to molecules."], "in_general": "CAM-B3LYP (Yanai et al., 2004) and LC-ωPBE (Vydrov and Scuseria, 2006) lack a crystal's screening. Spin–orbit coupling and zero-point motion are left out. Allowing for those, in our tests CAM-B3LYP's gaps were 1 to 3 eV too wide in semiconductors and main-group oxides, and LC-ωPBE's 4 to 5, reaching 5 and 7 with partly filled d shells. CAM-B3LYP was within about 1 eV in alkali halides and alkaline-earth fluorides. The DFT code gives the levels and the moments. Our own scripts find the band edges, taking levels between the k-mesh's points from a like hybrid of shorter range.", "caveats": ["Spin–orbit coupling, which is left out, may narrow this gap. In our tests on 257 tellurides, pooled over methods from PBE and r²SCAN to hybrids and G₀W₀, it took 0.2 eV off the gap in the median, and up to 0.6."]}, "notes": ["The DFT code calculated the crystal as relaxed in r²SCAN+rVV10, with no atom moved, in CAM-B3LYP, which has 19% exact exchange at short range and 65% at long range, with parameters fitted to molecules."], "values": {"band_gap_by_CAM-B3LYP_in_eV": 4.94}, "structure": {"cell": {"a": 7.016}, "sites": [["Ba", "4a", 0, 0, 0], ["Te", "4b", 0.5, 0.5, 0.5]], "relaxed_in": "r²SCAN+rVV10", "starting_structure": "a measured one from the Crystallography Open Database"}, "notes_on_the_results": {"notes": ["Band gap (CAM-B3LYP): 4.94 eV, indirect, from Γ to X. The least direct gap is 5.42 eV, at X. Spin–orbit coupling, which is left out, may narrow this gap. In our tests on 257 tellurides, pooled over methods from PBE and r²SCAN to hybrids and G₀W₀, it took 0.2 eV off the gap in the median, and up to 0.6. r²SCAN+rVV10's own gap is 1.91 eV, and its least direct gap is 2.28 eV."]}, "run_times": {"this_calculation": ["CAM-B3LYP single point (2 atoms, 5×5×5 k-mesh): 14 s on 16 vCPUs (AMD EPYC).", "The DFT code, double-range-separated hybrid single point with band energies (2 atoms, 5×5×5 k-mesh, bands at 1 k-point): 15 s on 16 vCPUs (Intel Xeon).", "Together these used 7.7 vCPU-minutes."]}}